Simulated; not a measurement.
{"formula": "HoTe2O5Cl", "space_group": "P-1", "property": "electric field gradients and quadrupole couplings", "method": {"name": "r²SCAN+rVV10", "program": "our DFT code", "known_error": "In our tests on 74 crystals, 83 quadrupole couplings of various elements lay typically 10% from the measured ones, and within 25% four times in five, though small ones can be far off."}, "notes": ["The gradients are for atoms at rest. Vzz is the tensor's principal value of largest size. A coupling is the size of eQVzz/h, for the isotope's tabulated quadrupole moment Q (Stone, IAEA, INDC(NDS)-0833, 2021). A site's number counts its element's sites in the structure's order.", "Spin–orbit coupling is left out, which can move the gradients at and beside Te. In our tests it moved some heavy elements' by next to nothing, and Bi's in Bi₂Se₃ by over half.", "Any hyperfine field from the 4f moments of Ho is left out.", "The remaining notes are on the crystal's structure and ground state.", "Ho is calculated as trivalent, with its 4f electrons held in the core, so their moment and levels are left out. Its PAW file is pslibrary's, regenerated with an added f projector that was set by agreement with VASP.", "The gap in r²SCAN+rVV10 is usually too narrow, but the 4f levels that are left out, above all Pr's and Tb's, can really lie inside a wide gap, and make the real one narrower still.", "The ground state's values with spin–orbit coupling are our DFT code's without it, plus the changes that VASP finds in r²SCAN, since our DFT code can't add it with our PAW files that hold 4f electrons in the core."], "caution": "Some of these results are doubtful; see the notes after them.", "structure": {"cell": {"a": 7.557, "b": 7.885, "c": 10.084, "alpha": 100.74, "beta": 98.82, "gamma": 91.75}, "sites": [["Ho", "2i", 0.2393, 0.4894, 0.4512], ["Ho", "2i", 0.2541, 0.0065, 0.5189], ["Te", "2i", 0.0055, 0.079, 0.2333], ["Te", "2i", 0.1674, 0.3767, 0.765], ["Te", "2i", 0.3797, 0.7905, 0.2325], ["Te", "2i", 0.4448, 0.7556, 0.762], ["Cl", "2i", 0.173, 0.4247, 0.1539], ["Cl", "2i", 0.3327, 0.1027, 0.9203], ["O", "2i", 0.0321, 0.0756, 0.6449], ["O", "2i", 0.057, 0.4551, 0.6111], ["O", "2i", 0.1685, 0.2039, 0.383], ["O", "2i", 0.1745, 0.9139, 0.1599], ["O", "2i", 0.224, 0.7998, 0.656], ["O", "2i", 0.2865, 0.7422, 0.3854], ["O", "2i", 0.3225, 0.5865, 0.844], ["O", "2i", 0.342, 0.2774, 0.659], ["O", "2i", 0.4712, 0.0061, 0.3535], ["O", "2i", 0.4907, 0.5978, 0.611]], "relaxed_in": "r²SCAN+rVV10", "starting_structure": "a measured one from the Crystallography Open Database"}, "values": {"sites": {"Ho1": {"Vzz_1e21_V_per_m2": null}, "Ho2": {"Vzz_1e21_V_per_m2": null}, "Te1": {"Vzz_1e21_V_per_m2": -49.0, "asymmetry": 0.26}, "Te2": {"Vzz_1e21_V_per_m2": -50.8, "asymmetry": 0.34}, "Te3": {"Vzz_1e21_V_per_m2": -49.2, "asymmetry": 0.24}, "Te4": {"Vzz_1e21_V_per_m2": -50.5, "asymmetry": 0.38}, "Cl1": {"Vzz_1e21_V_per_m2": -1.42, "asymmetry": 0.58, "Vzz_axis": "at 17° to its shortest bond (to Ho)", "isotope": "35Cl", "quadrupole_coupling_size_MHz": 2.8, "highest_NQR_line_MHz": 1.48}, "Cl2": {"Vzz_1e21_V_per_m2": 3.08, "asymmetry": 0.86, "Vzz_axis": "at 21° to its shortest bond (to Te)", "isotope": "35Cl", "quadrupole_coupling_size_MHz": 6.08, "highest_NQR_line_MHz": 3.4}, "O1": {"Vzz_1e21_V_per_m2": 10.4, "asymmetry": 0.39, "isotope": "17O", "quadrupole_coupling_size_MHz": 6.45, "highest_NQR_line_MHz": 1.88}, "O2": {"Vzz_1e21_V_per_m2": 10.4, "asymmetry": 0.24, "isotope": "17O", "quadrupole_coupling_size_MHz": 6.44, "highest_NQR_line_MHz": 1.91}, "O3": {"Vzz_1e21_V_per_m2": 10.3, "asymmetry": 0.21, "isotope": "17O", "quadrupole_coupling_size_MHz": 6.4, "highest_NQR_line_MHz": 1.9}, "O4": {"Vzz_1e21_V_per_m2": 12.3, "asymmetry": 0.17, "isotope": "17O", "quadrupole_coupling_size_MHz": 7.59, "highest_NQR_line_MHz": 2.27}, "O5": {"Vzz_1e21_V_per_m2": 10.3, "asymmetry": 0.57, "isotope": "17O", "quadrupole_coupling_size_MHz": 6.4, "highest_NQR_line_MHz": 1.82}, "O6": {"Vzz_1e21_V_per_m2": 10.7, "asymmetry": 0.22, "isotope": "17O", "quadrupole_coupling_size_MHz": 6.61, "highest_NQR_line_MHz": 1.97}, "O7": {"Vzz_1e21_V_per_m2": 12.6, "asymmetry": 0.25, "isotope": "17O", "quadrupole_coupling_size_MHz": 7.83, "highest_NQR_line_MHz": 2.32}, "O8": {"Vzz_1e21_V_per_m2": 10.5, "asymmetry": 0.55, "isotope": "17O", "quadrupole_coupling_size_MHz": 6.48, "highest_NQR_line_MHz": 1.85}, "O9": {"Vzz_1e21_V_per_m2": 10.2, "asymmetry": 0.43, "isotope": "17O", "quadrupole_coupling_size_MHz": 6.3, "highest_NQR_line_MHz": 1.83}, "O10": {"Vzz_1e21_V_per_m2": 10.2, "asymmetry": 0.25, "isotope": "17O", "quadrupole_coupling_size_MHz": 6.32, "highest_NQR_line_MHz": 1.87}}}, "ground_state": {"method": "r²SCAN+rVV10", "program": "our DFT code", "energy_above_hull_meV_per_atom": 0, "magnetic_order_without_4f_moments": "none"}, "notes_on_the_results": {"notes": ["In 10²¹ V/m², Vzz comes out as −19.4 (asymmetry 0.81) at Ho1 and −10.9 (asymmetry 0.95) at Ho2. That isn't given as a value, since the 4f electrons are frozen as a round shell, which leaves out their own gradient.", "By Löwdin's projections, Cl1's p orbital along the axis of Vzz holds 1.86 electrons, and the two across it 1.86 each on average; Cl2's p orbital along the axis of Vzz holds 1.82 electrons, and the two across it 1.87 each on average. These counts move charge from anions to cations, so they compare only between sites with like neighbours, and to about 0.03 electron. In our tests an imbalance of under 0.2 electron followed the gradient poorly.", "Where the asymmetry is near 1, Vzz's sign and axis say little."]}, "run_times": {"this_property": ["Our DFT code, r²SCAN+rVV10 single point with electric field gradients (36 atoms, 75 k-points): 42 s on 16 vCPUs (AMD EPYC).", "Our DFT code, r²SCAN+rVV10 single point (36 atoms, 75 k-points): 59 s on 16 vCPUs (AMD EPYC).", "Together these used 27 vCPU-minutes."]}}